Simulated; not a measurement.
{"formula": "Cs3GaTe4", "space_group": "Imm2", "property": "plasma frequency and Fermi velocity", "method": {"name": "r²SCAN+rVV10", "program": "The DFT code and BoltzTraP2 26.3.1", "known_error": "In our tests on 28 metals, its plasma frequencies missed the measured ones by 13% in the median and were mostly too high, most of all in the magnets Fe and FeSn, at 1.7 and 2.6 times the measured."}, "notes": ["BoltzTraP2 interpolated the bands from 290 irreducible k-points. The sums over the Fermi surface are at 300 K, without spin–orbit coupling. The plasma frequency is Drude's, unscreened. All electrons are taken to have one mean free path λ, which isn't calculated. Correlations that make electrons heavier are left out."], "caution": "Some of these results are doubtful; see the notes after them.", "values": {"plasma_frequency_eV": 2.28, "rms_fermi_velocity_1e5_m_per_s": 4.66, "resistivity_times_mean_free_path_1e-16_ohm_m2": 69.6, "lowest_plasma_frequency_eV": 0.32, "highest_plasma_frequency_eV": 3.91, "resistivity_times_mean_free_path_along_best_axis_1e-16_ohm_m2": 26.3, "resistivity_times_mean_free_path_along_worst_axis_1e-16_ohm_m2": 592}, "structure": {"cell": {"a": 6.172, "b": 15.965, "c": 7.682}, "sites": [["Cs", "2a", 0, 0, 0], ["Cs", "4d", 0, 0.2845, 0.1138], ["Ga", "2b", 0, 0.5, 0.7616], ["Te", "4c", 0.2359, 0, 0.5423], ["Te", "4d", 0, 0.3587, 0.603]], "relaxed_in": "r²SCAN+rVV10", "starting_structure": "a calculated one from the Alexandria database"}, "ground_state": {"method": "r²SCAN+rVV10", "program": "dft", "energy_above_hull_meV_per_atom": 97, "magnetic_order": "none"}, "notes_on_the_results": {"notes": ["The plasma frequency is 3.91 eV along a, 0.46 along b and 0.32 along c, with a root mean square of 2.28. On their own k-mesh, these sums have 0.43 states per eV and atom at the Fermi level.", "The resistivity times λ is 26.3 × 10⁻¹⁶ Ω m² along a, 301 along b and 592 along c, with a harmonic mean of 69.6.", "Its free electrons move almost only along one direction. Such a metal often opens a gap by a Peierls distortion, which needs a larger cell or less symmetry than the relaxation allows."]}, "run_times": {"this_property": ["r²SCAN+rVV10 single point with band energies, 5 runs (8 atoms, 120 k-points): from 8 s (bands at 48 k-points) to 30 s (bands at 320 k-points) on 16 vCPUs, summing to 98 s.", "BoltzTraP2, band interpolation and Boltzmann transport, 3 runs (8 atoms, 5 bands): from 4 s (48 irreducible k-points) to 4 s (290 irreducible k-points) on 4 vCPUs (Intel Xeon), summing to 12 s.", "Together these used 27 vCPU-minutes."]}}